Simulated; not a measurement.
{"formula": "Ba3Sr2Au4Zn2", "space_group": "P-3m1", "property": "relaxed structure and formation energy", "method": {"name": "r²SCAN+rVV10", "program": "dft", "known_error": "On layered crystals in our tests, it missed measured formation enthalpies by 0.08 eV per atom and volumes by 1.9% on average. Its competing phases and elements may have used any of our builds. Put on one zero, their energies agreed within 0.13 meV per atom in nine of ten, but about one magnetic run in fifty ended in another state."}, "notes": ["A learned potential took the relaxation's first steps, and DFT finished it. No distortion of lower symmetry was looked for, except any that an order of spins or orbitals brings, so the crystal may be unstable against one.", "The values with spin–orbit coupling rest on a further run, with no atom moved. All the others leave it out.", "The hull is built from a list of measured and predicted phases of these elements, in the same method. Most of those were relaxed by a learned potential and then loosely by DFT, which in a few left the potential's cell as it was.", "In our tests the cohesive energies of 22 transition metals missed by 0.4 eV per atom on average, and a compound carries its elements' errors in proportion.", "The states at the Fermi level are averaged over about 0.1 eV.", "A label such as Ba1 counts that element's sites, in the structure's order.", "Our list of phases has no other structure of this formula, so none was compared."], "caution": "Some of these results are doubtful; see the notes after them.", "structure": {"cell": {"a": 4.589, "c": 19.632}, "sites": [["Ba", "1a", 0, 0, 0], ["Ba", "2c", 0, 0, 0.2289], ["Sr", "2d", "1/3", "2/3", 0.4125], ["Au", "2d", "1/3", "2/3", 0.1154], ["Au", "2d", "1/3", "2/3", 0.6699], ["Zn", "2d", "1/3", "2/3", 0.8851]], "relaxed_in": "r²SCAN+rVV10", "before_relaxation": {"source": "a calculated one from the Alexandria database", "space_group": "P-3m1", "cell": {"a": 4.695, "c": 19.618}, "sites": [["Ba", "1a", 0, 0, 0], ["Ba", "2c", 0, 0, 0.2319], ["Sr", "2d", "1/3", "2/3", 0.4151], ["Au", "2d", "1/3", "2/3", 0.1169], ["Au", "2d", "1/3", "2/3", 0.6647], ["Zn", "2d", "1/3", "2/3", 0.8838]]}}, "values": {"formation_energy_eV_per_atom": -0.568, "energy_above_hull_meV_per_atom": 61, "cohesive_energy_eV_per_atom": 3.22, "band_gap_eV": 0.0, "states_at_fermi_level_per_eV_per_atom": 0.67, "unenhanced_sommerfeld_coefficient_mJ_per_K2_per_mol_of_atoms": 1.57, "density_g_per_cm3": 6.98, "volume_Å3_per_atom": 32.55, "magnetic_order": "none", "formation_energy_with_spin_orbit_eV_per_atom": -0.569, "band_gap_with_spin_orbit_eV": 0.0, "states_at_fermi_level_with_spin_orbit_per_eV_per_atom": 0.63, "dimensions_of_bonding": 2, "is_polar": false, "nearest_neighbours_Å": {"Au–Zn": 2.65, "Sr–Au": 3.1, "Ba–Au": 3.31, "Ba–Zn": 3.47}, "neighbours": {"Ba1": "6 Zn at 3.48 Å and 6 Au at 3.49 Å", "Ba2": "6 Au (3 at 3.31 and 3 at 3.46 Å) and 3 Zn at 3.47 Å", "Sr": "3 Au at 3.10 Å", "Au1": "3 Zn at 2.65 Å and 6 Ba (3 at 3.46 and 3 at 3.49 Å)", "Au2": "3 Sr at 3.10 Å and 3 Ba at 3.31 Å", "Zn": "3 Au at 2.65 Å and 6 Ba (3 at 3.47 and 3 at 3.48 Å)"}, "lowest_mixture_of_other_formulas": [{"formula": "Ba2Sr3Au4", "space_group": "P2_1/c", "share_of_atoms": 0.491, "formation_energy_eV_per_atom": -0.716, "structure_is_from": "Alexandria"}, {"formula": "BaAu", "space_group": "Pnma", "share_of_atoms": 0.255, "formation_energy_eV_per_atom": -0.756, "structure_is_from": "the Materials Project"}, {"formula": "BaZn5", "space_group": "Cmcm", "share_of_atoms": 0.218, "formation_energy_eV_per_atom": -0.259, "structure_is_from": "the Materials Project"}, {"formula": "SrAu", "space_group": "P2_1/m", "share_of_atoms": 0.036, "formation_energy_eV_per_atom": -0.783, "structure_is_from": "the Materials Project"}], "energy_above_that_mixture_meV_per_atom": 61}, "notes_on_the_results": {"notes": ["The strongest bonds, judged by their lengths, form layers, and the shortest contact between those is Sr–Sr at 4.34 Å.", "The formation energy is relative to bcc Ba, fcc Sr (ferromagnetic in r²SCAN+rVV10, unlike the real metal; the moments lower that metal by about 8 meV per Sr atom), fcc Au and hcp Zn.", "No lower state came from starting with parallel spins.", "The Sr–Sr contact of 4.34 Å isn't counted as a bond, but is at most 5% longer than the bonds in Sr metal, so the crystal's bonding may well be three-dimensional after all."]}, "run_times": {"relaxation_and_ground_state": ["The learned potential PET-MAD, first guess at the structure, which DFT may not use (11 atoms): 15 s on 4 vCPUs (AMD EPYC).", "r²SCAN+rVV10 single point, 2 runs (11 atoms): 14 s (144 k-points, light settings) and 19 s (36 k-points, spin-polarised) on 4 vCPUs (AMD EPYC).", "r²SCAN+rVV10 single point, 3 runs (11 atoms): from 8 s to 10 s (both of those: 144 k-points, spin-polarised, light settings) on 16 vCPUs, summing to 27 s.", "r²SCAN+rVV10 relaxation (11 atoms, 144 k-points, 5 steps): 9 s on 16 vCPUs (AMD EPYC).", "r²SCAN+rVV10 single point with band energies (11 atoms, 162 k-points, bands at 95 k-points): 14 s on 16 vCPUs (AMD EPYC).", "r²SCAN+rVV10 single point with density of states (11 atoms, 98 k-points, 784-point k-mesh for the density of states): 13 s on 16 vCPUs (AMD EPYC).", "r²SCAN+rVV10+SOC single point with density of states (11 atoms, 98 k-points, 784-point k-mesh for the density of states): 67 s on 16 vCPUs (Intel Xeon).", "Together these used 38 vCPU-minutes."]}}